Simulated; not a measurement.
{"formula": "MgPdPtIn", "space_group": "F-43m", "property": "Bader charges", "method": {"name": "r²SCAN, with Bader's analysis of the density", "program": "our DFT code", "known_error": "In our tests on over 100 crystals, our DFT code's and VASP's mean charges of an element differed by 0.01 e in the median, and by about 0.3 e at most, in perchlorates, where our DFT code's match a calculation with all the electrons."}, "notes": ["A Bader charge is not an oxidation state: in a salt it's usually smaller, and in an alloy it also counts how the atoms share the space.", "Our own script averages the atoms' charges, and gives any maximum of the density on a bond between two like atoms of a non-metal or metalloid to those atoms.", "Electrons between the atoms, as in an electride, count as an atom's unless the density has a maximum there.", "The values leave out spin–orbit coupling."], "values": {"mean_charges_e": {"Mg": 1.63, "Pd": -0.79, "Pt": -1.5, "In": 0.67}, "mean_basin_volumes_Å3": {"Mg": 5.4, "Pd": 20.3, "Pt": 24.9, "In": 15.8}}, "structure": {"cell": {"a": 6.428}, "sites": [["Mg", "4a", 0, 0, 0], ["Pd", "4c", 0.25, 0.25, 0.25], ["Pt", "4d", 0.75, 0.75, 0.75], ["In", "4b", 0.5, 0.5, 0.5]], "relaxed_in": "r²SCAN", "starting_structure": "a calculated one from the Alexandria database"}, "ground_state": {"method": "r²SCAN", "program": "our DFT code", "energy_above_hull_meV_per_atom": 7, "magnetic_order": "none"}, "run_times": {"this_property": ["Our DFT code, r²SCAN single point with Bader charges (4 atoms, 15×15×15 k-mesh): 12 s on 4 vCPUs (AMD EPYC)."]}}